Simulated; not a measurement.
{"formula": "Ag3AsS3", "space_group": "R3c", "property": "point defect", "of": {"defect": "S vacancy"}, "method": {"name": "r²SCAN supercell at one k-point, searched from several starting structures in PBEsol, corrected for its size, and set against HSE06's band edges", "program": "VASP 6.6.1, with our DFT code for the band edges and the permittivity, and pydefect 0.10.1 for the correction", "known_error": "Seven anion vacancies' levels were 0.6 eV from measured ones on average; formation energies were 0.5 eV off for Schottky and Frenkel pairs, nearly all in halides, and a like calculation of neutral oxygen vacancies was 0.8 eV off."}, "notes": ["Charges from +2 to −2 were calculated, in a supercell of 56 atoms whose images lie 10.7 Å apart. There, at one mean-value k-point, away from Γ, VASP relaxed ten defect structures with PBEsol, and then, with r²SCAN, the best at each charge that the defect held. A relaxation stops, often at its first step in the second functional, once it is predicted to gain under 4 meV more in the first or 8 meV in the second, and that gain is counted. One that runs out of steps may have up to 50 meV left. The size correction (after Kumagai and Oba) uses a static permittivity taken as 10.4 to 18.3 by axis. In our DFT code's perturbation theory with r²SCAN a polar vibration is too near zero in frequency to fix the permittivity, and that vibration is taken as real and very soft.", "Only the nearest neighbours are listed, so longer bonds may be left out.", "The remaining notes are on the crystal's structure and ground state.", "r²SCAN puts Cu's and Ag's filled d levels too high, so such a compound's gap is typically 0.6 to 1.1 eV too narrow, and can close."], "caution": "Some of these results are doubtful; see the notes after them.", "values": {"stable_charges": null, "transition_levels": null, "formation_energy_with_fermi_level_at_valence_band_top_eV": null, "formation_energy_with_fermi_level_in_mid_gap_eV": null}, "structure": {"cell": {"a": 10.733, "c": 9.138}, "sites": [["Ag", "18b", 0.0374, 0.4135, 0], ["As", "6a", 0, 0, 0.1167], ["S", "18b", 0.2155, 0.0996, 0.9971]], "relaxed_in": "r²SCAN", "starting_structure": "a measured one from the Crystallography Open Database"}, "ground_state": {"method": "r²SCAN", "program": "our DFT code", "energy_above_hull_meV_per_atom": 0, "magnetic_order": "none"}, "notes_on_the_results": {"notes": ["The band edges are HSE06's, by our DFT code, 1.9 eV apart. Aligned by the mean electrostatic potential, HSE06's valence-band top lies 0.39 eV below r²SCAN's, and its conduction-band bottom 0.17 eV above r²SCAN's, whose gap is 1.34 eV with the supercell's settings. Unless it is said below, a deep level stays put while those edges move, so its depth changes by that edge's shift.", "The defect's levels aren't settled, since at a charge of +1, 0, −1 and −2 the whole cell rearranged. Started from the same rearrangement, the perfect supercell gains nothing that matters in PBEsol, so the rearrangement is the defect's own, and reaches too far for this cell.", "The study goes on without counting those runs of the defect, so none of the numbers below is settled. That leaves no calculated state at a charge of +1, −1 and −2, though one there may be stable. It may lie far lower, so any formation energy below may be far too high, and any charge beyond those that were calculated is a guess. The states that are counted give no level in the gap.", "At a charge of 0, one Ag atom nearby moves 1.8 Å towards the site, and then has 2 S at 2.59 to 3.10 Å, 1 As at 2.65 Å and 5 Ag at 2.82 to 3.03 Å.", "Formation energy, not settled: 1.15 eV with the Fermi level in mid-gap (1.15 eV at the valence-band top and 1.15 eV at the conduction-band bottom), under the conditions of growth that favour the defect most, with a chemical potential, counted from the element at 0 K, of −0.30 eV for S, in equilibrium with solid Ag₂AsS₂ from the Materials Project and solid Ag₂S from the Materials Project. Under the conditions that favour it least, it costs 0.25 eV more.", "At a charge of +1, 0, −1 and −2 at least one starting structure didn't settle, or rearranged the whole cell, and is left out.", "These further numbers aren't settled. States at a charge of +1, 0, −1 and −2 aren't counted, since the whole cell rearranged. If they are counted, then by r²SCAN's own states, at +2, +1, 0, −1 and −2, (0/−2) lies 0.91 eV below the conduction-band bottom, the uncounted state at a charge of +1 misses being stable by 0.11 eV and the uncounted state at a charge of −1 misses being stable by 0.39 eV. The formation energy in mid-gap is then 1.06 eV, under the conditions of growth that favour the defect most.", "Another form of this crystal is 5 meV per atom lower, so this one may be unstable to a distortion that this supercell can't hold."]}, "run_times": {"this_property": ["Our DFT code, r²SCAN single point (14 atoms, 54 k-points): 9 s on 4 vCPUs (AMD EPYC 9R45).", "Our DFT code, HSE06 single point with band energies (14 atoms, 54 k-points, bands at 4 k-points): 1.9 min on 16 vCPUs (AMD EPYC).", "Our DFT code, r²SCAN single point with band energies (14 atoms, 80 k-points, bands at 4 k-points): 12 s on 4 vCPUs (Intel Xeon 6975P-C).", "Our DFT code, r²SCAN DFPT Γ-point phonons, permittivity and Born charges with their ground state (14 atoms, 54 k-points, further k-points of its own for the field's response): 77 s on 16 vCPUs (AMD EPYC).", "Our DFT code, r²SCAN DFPT Γ-point phonons with their ground state (14 atoms, 176 k-points): 96 s on 16 vCPUs (AMD EPYC).", "pydefect, finite-size charge corrections, 12 runs: 2 to 3 s each on 4 vCPUs (AMD EPYC), summing to 27 s.", "Its runs, timed or not, include those on the perfect crystal, and any on an element, but not those behind its hull of competing phases."]}}